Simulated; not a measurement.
{"material": "amorphous La₅₃Zr₄₇ oxynitride with 25% N", "family": "amorphous high-κ oxides", "design": {"base": "La", "second": "Zr", "second_percent": 47, "third": null, "third_percent": 0, "fourth": null, "fourth_percent": 0, "nitrogen": 25}, "nominal_atomic_percent": {"La": 20.85, "N": 15.17, "O": 45.5, "Zr": 18.49}, "method": "The learned potential PET-MAD-S 1.6 cooled 6 melts of about 100 atoms (starting temperature 3800 to 4300 K) at 84 to 280 K/ps, with its pressure corrected to DFT's, to 45% of their starting temperature, and then to 300 K in a few ps. r²SCAN+rVV10 then relaxed each glass's atoms and volume at 0 K. Springs kept the hot anions from pairing. So fast a quench leaves more disorder than a real glass has, and the composition may really crystallise or unmix. VASP then calculated the cells in r²SCAN+rVV10 at one k-point, without spin. A cell counts as relaxed if no force is over 0.15 eV/Å. A learned potential proposes how the ions follow a strain or a field, and directions in which it slides are pinned. That can leave one cell's modulus a fifth too high. The moduli are Voigt's averages, an upper bound. Neighbours are counted within 1.32 times the cation's usual distance to its three nearest anions, and their means are over the cations. The mean bond length averages each kind of bond's median. The formation energy is from the elements' crystals and molecules, whose runs had their own cutoff and k-meshes, with no correction. The electrons' responses are plain r²SCAN's. The spectrum is of independent electrons on a finer mesh, with the empty bands raised by HSE06's shift. Tauc's line is fitted where α is 30,000 to 200,000 per cm, and no gap is given where it ends well below the cells' lowest transitions. The index is at 633 nm, from ε∞ in a finite field, with that spectrum's dispersion.", "check_against_measurements": {"summary": "Against measurements on dense films and bulk glasses of oxides and oxynitrides, this method's mean error, and its root-mean-square error in a change, were: density 1% low and 5% (45 cases); Young's modulus 18% low and 21% (29 cases); index 1% high and 3% (34 cases); dielectric constant κ 3% low and 37% (76 cases); Tauc gap 13% low and 23% (31 cases, and 1 with no value). Over amorphous materials of all sorts, they were 1% high and 2% for 50 bond lengths, and 1% high and 13% for 53 coordination numbers. No formation energy or thermal conductivity was compared.", "properties": {"density": {"bar": "met", "least_change_taken_as_resolved": "12%"}, "Young's modulus": {"bar": "missed, with an error in a change of 21% (23% among films), against a bar of 11% and 64% for predicting no change", "least_change_taken_as_resolved": "26%"}, "refractive index": {"bar": "missed, with an error in a change of 4.1% among films, against a bar of 3.5% and 19% for predicting no change", "least_change_taken_as_resolved": "7%"}, "dielectric constant κ": {"bar": "missed, with an error in a change of 37% (45% among films), against a bar of 15% and 90% for predicting no change", "least_change_taken_as_resolved": "57%"}, "Tauc gap": {"bar": "missed, with an error in a change of 23%, against a bar of 9% and 39% for predicting no change", "least_change_taken_as_resolved": "26%"}, "mean bond length": {"bar": "missed, with an error in a change of 2.7% among films, against a bar of 2% and 22% for predicting no change", "least_change_taken_as_resolved": "4%"}, "mean coordination number": {"bar": "missed, with an error in a change of 13% (15% among films), against a bar of 10% and 69% for predicting no change", "least_change_taken_as_resolved": "17%"}}}, "known_limit": "In the comparison with measurements, five of nine films with much La or Zr had a calculated κ of 1.6 to 1.8 times the measured one, though two of LaLuO₃ had a third too little. So a rise in κ that comes from adding either may not be real.", "density_g_per_cm3": {"mean": 5.912, "standard_error": 0.014, "cells": 6}, "youngs_modulus_gpa": {"mean": 98.085, "standard_error": 3.909, "cells": 6}, "refractive_index": {"mean": 2.304, "standard_error": 0.006, "cells": 4}, "static_dielectric_constant": {"mean": 26.049, "standard_error": 0.511, "cells": 4}, "tauc_gap_ev": {"mean": 3.431, "standard_error": 0.037, "cells": 4}, "mean_coordination": {"mean": 6.11, "standard_error": 0.013, "cells": 6}, "mean_bond_length_angstrom": {"mean": 2.338, "standard_error": 0.005, "cells": 6}, "formation_energy_ev_per_atom": {"mean": -3.14, "standard_error": 0.009, "cells": 6}, "reuss_lower_bound_on_youngs_modulus_gpa": 88.639, "neighbours": {"La": {"N": {"number": 1.36, "median_distance_angstrom": 2.572}, "O": {"number": 5.232, "median_distance_angstrom": 2.478}}, "N": {"La": {"number": 1.868, "median_distance_angstrom": 2.572}, "Zr": {"number": 2.319, "median_distance_angstrom": 2.126}}, "O": {"La": {"number": 2.396, "median_distance_angstrom": 2.478}, "Zr": {"number": 1.491, "median_distance_angstrom": 2.124}}, "Zr": {"N": {"number": 1.901, "median_distance_angstrom": 2.126}, "O": {"number": 3.667, "median_distance_angstrom": 2.124}}}, "spectrum": {"note": "Near and below the gap it includes the defect states that so fast a quench leaves.", "photon_energy_ev": [2.4, 2.9, 3.4, 3.9, 4.4, 4.9, 5.4, 5.9, 6.4], "epsilon_2": [0.0, 0.002, 0.034, 0.404, 1.538, 2.613, 3.66, 4.372, 4.871]}, "notes_on_the_results": {"remarks": ["1 of the 6 melts showed Bragg peaks at first, and ended amorphous only when cooled again, faster.", "HSE06's highest filled and lowest empty levels at Γ, which may be a defect's, lie 3.41, 2.96, 3.69, 3.33 eV apart in the cells. It puts the six levels on each side of the gap 0.84 eV further apart, on average, than r²SCAN does.", "Tauc's line is fitted to the cells' mean r²SCAN spectrum of independent electrons, raised by that much, where α is 30,000 to 200,000 cm⁻¹. α first reaches 10,000 cm⁻¹ at 3.65 eV and 100,000 cm⁻¹ at 4.30 eV.", "The cells' own indices are 2.309, 2.312, 2.287, 2.306, and those cells' mean density is 5.915 g/cm³."]}, "run_times": ["melt and quench on the learned potential PET-MAD-S 1.6 (with VASP's single points, to correct its pressure), 6 runs (99 to 102 atoms): 6,893 to 10,833 s each on 4 vCPUs (AMD EPYC, Intel Xeon).", "r²SCAN+rVV10 relaxation in VASP, 6 runs (99 to 102 atoms): 535 to 3,373 s each on 16 vCPUs (AMD EPYC, Intel Xeon).", "r²SCAN response to a field in VASP, 4 runs (99 to 102 atoms): 2,706 to 5,158 s each on 16 vCPUs (AMD EPYC, Intel Xeon).", "r²SCAN+rVV10 force constants in VASP, 4 runs (99 to 102 atoms): 1,245 to 1,795 s each on 16 vCPUs (AMD EPYC, Intel Xeon).", "r²SCAN+rVV10 elastic constants in VASP, 6 runs (99 to 102 atoms): 2,046 to 5,085 s each on 16 vCPUs (AMD EPYC, Intel Xeon).", "HSE06 levels in VASP, 4 runs (99 to 102 atoms): 488 to 1,560 s each on 16 vCPUs (AMD EPYC, Intel Xeon).", "r²SCAN optical spectrum in VASP, 4 runs (99 to 102 atoms): 1,593 to 1,848 s each on 16 vCPUs (AMD EPYC)."]}